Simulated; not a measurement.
{"formula": "Sc8IrGa3", "space_group": "P6_3mc", "property": "electric field gradients and quadrupole couplings", "method": {"name": "r²SCAN", "program": "dft", "known_error": "These runs use's own PAW data, which differ from the ground state's."}, "notes": ["The gradients are for atoms at rest. Vzz is the tensor's principal value of largest size. A coupling is the size of eQVzz/h, for the isotope's tabulated quadrupole moment Q (Stone, IAEA, INDC(NDS)-0833, 2021). A site's number counts its element's sites in the structure's order.", "Spin–orbit coupling is left out, which can move the gradients at and beside Ir. In our tests it moved some heavy elements' by next to nothing, and Bi's in Bi₂Se₃ by over half."], "caution": "Some of these results are doubtful; see the notes after them.", "structure": {"cell": {"a": 9.42, "c": 6.402}, "sites": [["Sc", "2a", 0, 0, 0], ["Sc", "2b", "1/3", "2/3", 0.1214], ["Sc", "6c", 0.1708, 0.8292, 0.7727], ["Sc", "6c", 0.4714, 0.5286, 0.4831], ["Ir", "2b", "1/3", "2/3", 0.7152], ["Ga", "6c", 0.1642, 0.8358, 0.2366]], "relaxed_in": "r²SCAN", "starting_structure": "a guess, made by putting other elements into another crystal's structure, and relaxing or resizing it with learned potentials"}, "values": {"sites": {"Sc1": {"Vzz_1e21_V_per_m2": -3.1, "asymmetry": 0.0, "isotope": "45Sc", "quadrupole_coupling_size_MHz": 16.5, "highest_NQR_line_MHz": 3.53}, "Sc2": {"Vzz_1e21_V_per_m2": -2.59, "asymmetry": 0.0, "isotope": "45Sc", "quadrupole_coupling_size_MHz": 13.8, "highest_NQR_line_MHz": 2.95}, "Sc3": {"Vzz_1e21_V_per_m2": -3.28, "asymmetry": 0.68, "isotope": "45Sc", "quadrupole_coupling_size_MHz": 17.4, "highest_NQR_line_MHz": 3.55}, "Sc4": {"Vzz_1e21_V_per_m2": -4.01, "asymmetry": 0.32, "isotope": "45Sc", "quadrupole_coupling_size_MHz": 21.4, "highest_NQR_line_MHz": 4.53}, "Ir": {"Vzz_1e21_V_per_m2": 11.5, "asymmetry": 0.0, "Vzz_axis": "along c (towards a neighbouring Sc)", "isotope": "191Ir", "quadrupole_coupling_size_MHz": 228, "highest_NQR_line_MHz": 114}, "Ga": {"Vzz_1e21_V_per_m2": 4.07, "asymmetry": 0.3, "isotope": "69Ga", "quadrupole_coupling_size_MHz": 16.8, "highest_NQR_line_MHz": 8.53}}}, "ground_state": {"method": "r²SCAN", "program": "dft", "energy_above_hull_meV_per_atom": 0, "magnetic_order": "none"}, "notes_on_the_results": {"notes": ["By Löwdin's projections in the DFT code, Ir's d orbitals hold 8.01 electrons, and dxy + dx²−y² − (dxz + dyz)/2 − dz² is −0.03, with z along the axis of Vzz. These counts move charge from anions to cations, so they compare only between sites with like neighbours, and to about 0.03 electron. A positive imbalance makes Vzz more positive, but uneven p orbitals, which aren't counted, often outweigh it.", "The gradient at Ir is less sure than the known error says.", "At Sc1, Sc2, Sc3, Sc4 and Ga, a coarser mesh of k-points may change the gradient by up to a quarter, or by 0.04 × 10²¹ V/m² where it is small.", "The remaining notes are on the crystal's structure and ground state.", "The ground state's bands, in r²SCAN, touch or overlap only slightly, and that functional can close a real gap."]}, "run_times": {"this_property": ["r²SCAN single point with electric field gradients (24 atoms, 490 k-points): 4.6 min on 4 vCPUs (Intel Xeon).", "r²SCAN single point with electric field gradients on a coarser k-mesh as a check (24 atoms, 216 k-points): 86 s on 4 vCPUs (Intel Xeon).", "r²SCAN single point (24 atoms, 216 k-points): 41 s on 16 vCPUs (AMD EPYC).", "Together these used 35 vCPU-minutes."]}}